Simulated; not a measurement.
{"material": "amorphous Ta₇₄Zr₂₁Si₅ oxide", "family": "optical oxide films and glasses", "design": {"base": "Ta", "second": "Si", "second_percent": 5, "third": "Zr", "third_percent": 21, "fourth": null, "fourth_percent": 0}, "nominal_atomic_percent": {"O": 70.33, "Si": 1.48, "Ta": 21.96, "Zr": 6.23}, "method": "One cell of this glass, which learned potentials quenched from the melt and DFT then relaxed. One cell's values scatter about the glass's. Springs kept the hot anions from pairing. So fast a quench leaves more disorder than a real glass has, and the composition may really crystallise or unmix. VASP then calculated the cells in r²SCAN+rVV10 at one k-point, without spin. A cell counts as relaxed if no force is over 0.15 eV/Å. A learned potential proposes how the ions follow a strain or a field, and directions in which it slides are pinned. That can leave one cell's modulus a fifth too high. The moduli are Voigt's averages, an upper bound. Neighbours are counted within 1.32 times the cation's usual distance to its three nearest anions, and their means are over the cations. The mean bond length averages each kind of bond's median. The formation energy is from the elements' crystals and molecules, whose runs had their own cutoff and k-meshes, with no correction. The electrons' responses are plain r²SCAN's. The spectrum is of independent electrons on a finer mesh, with the empty bands raised by HSE06's shift. Tauc's line is fitted where α is 30,000 to 200,000 per cm, and no gap is given where it ends well below the cells' lowest transitions. The index is at 633 nm, from ε∞ in a finite field, with that spectrum's dispersion.", "check_against_measurements": {"summary": "Against measurements on dense films and bulk glasses of oxides and oxynitrides, this method's mean error, and its root-mean-square error in a change, were: density 1% low and 5% (45 cases); Young's modulus 18% low and 21% (29 cases); index 1% high and 3% (34 cases); dielectric constant κ 3% low and 37% (76 cases); Tauc gap 13% low and 23% (31 cases, and 1 with no value). Over amorphous materials of all sorts, they were 1% high and 2% for 50 bond lengths, and 1% high and 13% for 53 coordination numbers. No formation energy or thermal conductivity was compared.", "properties": {"density": {"bar": "met", "least_change_taken_as_resolved": "12%"}, "Young's modulus": {"bar": "missed, with an error in a change of 21% (23% among films), against a bar of 11% and 64% for predicting no change", "least_change_taken_as_resolved": "26%"}, "refractive index": {"bar": "missed, with an error in a change of 4.1% among films, against a bar of 3.5% and 19% for predicting no change", "least_change_taken_as_resolved": "7%"}, "dielectric constant κ": {"bar": "missed, with an error in a change of 37% (45% among films), against a bar of 15% and 90% for predicting no change", "least_change_taken_as_resolved": "57%"}, "Tauc gap": {"bar": "missed, with an error in a change of 23%, against a bar of 9% and 39% for predicting no change", "least_change_taken_as_resolved": "26%"}, "mean bond length": {"bar": "missed, with an error in a change of 2.7% among films, against a bar of 2% and 22% for predicting no change", "least_change_taken_as_resolved": "4%"}, "mean coordination number": {"bar": "missed, with an error in a change of 13% (15% among films), against a bar of 10% and 69% for predicting no change", "least_change_taken_as_resolved": "17%"}}}, "atoms_in_the_cell": {"O": 71, "Si": 2, "Ta": 22, "Zr": 6}, "density_g_per_cm3": 6.98, "youngs_modulus_gpa": 94.721, "mean_coordination": 5.733, "mean_bond_length_angstrom": 1.969, "formation_energy_ev_per_atom": -3.126, "static_dielectric_constant": 18.619, "refractive_index": 2.082, "tauc_gap_ev": 4.817, "bulk_modulus_gpa": 69.083, "shear_modulus_gpa": 37.248, "electronic_dielectric_constant": 4.169, "hse06_gap_between_levels_at_gamma_ev": 4.712, "failures": [], "structure_from_the_learned_potential": {"cubic_cell_side_angstrom": 11.147, "positions_angstrom": {"O": [[6.453, 10.753, 7.236], [10.613, 4.884, 1.017], [7.228, 7.446, 3.355], [10.86, 1.32, 2.829], [10.078, 2.407, 10.806], [8.46, 0.319, 0.549], [5.985, 4.16, 7.241], [9.595, 0.628, 8.417], [3.074, 9.211, 7.106], [1.152, 0.871, 4.803], [1.886, 8.092, 9.28], [7.956, 1.599, 2.649], [3.547, 4.227, 1.012], [10.128, 3.767, 3.4], [2.598, 0.706, 2.256], [8.405, 8.074, 8.26], [10.919, 7.203, 10.54], [6.77, 1.73, 8.532], [1.152, 0.363, 9.939], [5.394, 10.955, 3.435], [7.058, 3.784, 2.079], [7.782, 10.201, 3.649], [1.405, 5.858, 7.281], [9.874, 6.467, 2.894], [7.213, 10.019, 9.577], [3.526, 6.086, 8.623], [4.139, 0.884, 8.424], [10.658, 5.119, 9.409], [1.151, 2.945, 9.313], [3.81, 0.285, 5.653], [2.127, 9.631, 4.105], [9.919, 8.059, 5.157], [3.312, 1.756, 10.694], [4.4, 8.489, 3.065], [5.651, 3.972, 4.119], [1.145, 3.539, 5.132], [4.547, 9.898, 9.768], [1.295, 2.9, 0.953], [4.193, 7.331, 10.724], [6.769, 1.544, 5.379], [9.136, 9.064, 1.76], [5.499, 5.623, 0.984], [3.623, 5.935, 3.187], [8.826, 10.202, 6.305], [8.025, 5.404, 9.082], [0.417, 9.417, 6.283], [7.597, 7.307, 5.939], [7.444, 3.114, 10.649], [5.164, 4.429, 9.565], [1.666, 0.605, 7.392], [6.538, 9.355, 1.246], [1.098, 5.234, 3.075], [8.31, 7.551, 10.829], [0.234, 10.338, 1.588], [1.808, 7.075, 4.903], [10.354, 5.735, 5.532], [3.183, 3.14, 7.907], [10.464, 10.329, 4.096], [6.029, 9.267, 5.275], [9.427, 1.934, 5.382], [10.714, 7.272, 8.006], [8.077, 4.899, 4.663], [3.58, 4.95, 5.799], [9.943, 9.642, 10.578], [5.149, 2.42, 1.599], [3.273, 3.257, 3.251], [5.963, 0.858, 10.958], [5.634, 8.021, 7.836], [1.999, 5.3, 10.5], [8.518, 3.148, 7.609], [1.538, 7.92, 1.937]], "Si": [[10.113, 9.633, 5.512], [10.703, 5.093, 2.599]], "Ta": [[8.587, 6.636, 4.458], [7.165, 3.712, 8.726], [2.176, 10.463, 6.165], [5.151, 4.31, 2.305], [5.666, 0.167, 9.218], [0.293, 6.986, 6.2], [1.184, 11.003, 3.115], [3.011, 2.315, 1.257], [0.143, 3.784, 10.72], [4.166, 4.586, 7.559], [1.196, 6.398, 9.126], [4.091, 5.494, 10.729], [2.35, 1.517, 8.958], [5.587, 0.014, 5.243], [7.023, 2.004, 0.905], [7.995, 9.404, 11.145], [2.735, 7.675, 3.318], [7.107, 8.753, 7.053], [6.275, 9.101, 3.112], [10.954, 2.366, 4.452], [9.272, 6.784, 9.344], [2.496, 4.594, 4.254]], "Zr": [[10.35, 0.468, 10.173], [10.846, 8.407, 0.983], [9.177, 11.026, 2.56], [7.439, 3.122, 4.066], [3.885, 8.288, 8.926], [8.231, 1.142, 7.111]]}}, "structure_relaxed_by_dft": {"cubic_cell_side_angstrom": 11.082, "positions_angstrom": {"O": [[6.405, 10.714, 7.196], [10.506, 4.816, 1.01], [7.159, 7.373, 3.334], [10.838, 1.33, 2.776], [10.048, 2.312, 10.814], [8.399, 0.283, 0.538], [5.964, 4.138, 7.134], [9.541, 0.603, 8.453], [3.059, 9.187, 7.082], [1.206, 0.871, 4.712], [1.811, 8.057, 9.222], [7.941, 1.598, 2.647], [3.575, 4.199, 0.978], [10.03, 3.747, 3.411], [2.611, 0.618, 2.133], [8.349, 8.024, 8.252], [10.865, 7.117, 10.512], [6.717, 1.736, 8.487], [1.242, 0.281, 9.868], [5.373, 10.917, 3.394], [7.057, 3.785, 2.064], [7.744, 10.142, 3.685], [1.413, 5.807, 7.211], [9.812, 6.469, 2.836], [7.102, 9.903, 9.474], [3.467, 6.072, 8.61], [4.109, 0.849, 8.26], [10.603, 5.064, 9.349], [1.127, 2.894, 9.228], [3.775, 0.321, 5.577], [2.099, 9.563, 4.087], [9.867, 8.026, 5.079], [3.349, 1.791, 10.563], [4.375, 8.445, 3.095], [5.614, 3.978, 4.087], [1.153, 3.522, 5.127], [4.432, 9.909, 9.792], [1.342, 2.882, 0.946], [4.051, 7.331, 10.744], [6.752, 1.57, 5.369], [8.998, 9.023, 1.774], [5.515, 5.628, 0.938], [3.62, 5.882, 3.106], [8.775, 10.137, 6.306], [7.966, 5.383, 9.025], [0.419, 9.33, 6.257], [7.559, 7.309, 5.933], [7.437, 3.127, 10.566], [5.158, 4.444, 9.46], [1.578, 0.635, 7.283], [6.44, 9.293, 1.237], [1.083, 5.201, 3.044], [8.254, 7.475, 10.829], [0.134, 10.269, 1.552], [1.824, 7.011, 4.866], [10.29, 5.717, 5.468], [3.179, 3.138, 7.833], [10.416, 10.308, 4.089], [5.968, 9.222, 5.27], [9.424, 1.845, 5.39], [10.642, 7.217, 7.958], [8.015, 4.879, 4.717], [3.585, 4.975, 5.738], [9.846, 9.508, 10.513], [5.155, 2.418, 1.588], [3.244, 3.206, 3.217], [5.954, 0.878, 10.885], [5.562, 7.975, 7.849], [1.976, 5.236, 10.463], [8.509, 3.141, 7.552], [1.496, 7.904, 1.919]], "Si": [[10.052, 9.586, 5.489], [10.613, 5.058, 2.587]], "Ta": [[8.527, 6.613, 4.459], [7.119, 3.697, 8.645], [2.17, 10.417, 6.09], [5.144, 4.336, 2.268], [5.617, 0.173, 9.164], [0.296, 6.969, 6.161], [1.18, 10.921, 3.035], [3.067, 2.263, 1.222], [0.157, 3.715, 10.674], [4.159, 4.592, 7.499], [1.196, 6.325, 9.061], [4.059, 5.489, 10.655], [2.351, 1.486, 8.847], [5.565, 0.045, 5.21], [7.03, 2.022, 0.893], [7.901, 9.337, 0.002], [2.718, 7.621, 3.28], [7.042, 8.733, 7.079], [6.245, 9.052, 3.119], [10.912, 2.342, 4.435], [9.228, 6.729, 9.325], [2.49, 4.561, 4.222]], "Zr": [[10.373, 0.378, 10.177], [10.693, 8.259, 1.045], [9.125, 10.977, 2.553], [7.401, 3.127, 4.062], [3.807, 8.298, 8.924], [8.227, 1.135, 7.103]]}}, "run_times": ["melt and quench on the learned potential PET-MAD-S 1.6 (with VASP's single points, to correct its pressure), 6 runs (98 to 101 atoms): 5,810 to 7,485 s each on 4 vCPUs (AMD EPYC).", "r²SCAN+rVV10 relaxation in VASP, 6 runs (98 to 101 atoms): 368 to 6,227 s each on 16 vCPUs (AMD EPYC, Intel Xeon).", "r²SCAN response to a field in VASP, 4 runs (98 to 101 atoms): 1,475 to 5,356 s each on 16 vCPUs (AMD EPYC, Intel Xeon).", "r²SCAN+rVV10 force constants in VASP, 4 runs (98 to 101 atoms): 580 to 1,008 s each on 16 vCPUs (AMD EPYC, Intel Xeon).", "r²SCAN+rVV10 elastic constants in VASP, 5 runs (98 to 101 atoms): 762 to 1,281 s each on 16 vCPUs (Intel Xeon).", "HSE06 levels in VASP, 4 runs (98 to 101 atoms): 265 to 329 s each on 16 vCPUs (AMD EPYC, Intel Xeon).", "r²SCAN optical spectrum in VASP, 4 runs (98 to 101 atoms): 528 to 1,144 s each on 16 vCPUs (AMD EPYC, Intel Xeon).", "r²SCAN response to a field in VASP (again, by damped steps, as the Born charges had missed their sum rule) (98 atoms): 6,433 s on 16 vCPUs (AMD EPYC).", "r²SCAN+rVV10 elastic constants in VASP, with no result: 3,378 s on 16 vCPUs (AMD EPYC)."]}